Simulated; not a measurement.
{"defect": "a vacancy of O", "passivant": "2 Y in place of 2 Hf beside it", "place": "0.0 Å into the amorphous HfO₂ from interface 1, amorphous In₂O₃ under amorphous HfO₂", "stack": "amorphous HfO₂ on amorphous In₂O₃", "series": ["the passivants of one O vacancy (at O113, a vacancy of O) in a stack of amorphous HfO₂ on amorphous In₂O₃, by the passivant"], "model": "The clean cell has 250 atoms and is 11.0 × 11.0 Å in the plane. It repeats 14 Å of amorphous In₂O₃ and 12 Å of amorphous HfO₂, with no vacuum. The periodic stack has 14 Å of amorphous In₂O₃ and 12 Å of amorphous HfO₂, with two abrupt interfaces and no hydrogen. Both glasses were melted and quenched together, with walls to keep their cations from mixing, on the learned potential NEP89, and then annealed on the learned potential PET-MAD, while a restraint kept the layers from polarising along the normal. This one was chosen from 8 that r²SCAN relaxed, by their energies, gaps, built-in fields and odd coordinations. r²SCAN aged it by keeping whichever of 420 local disturbances lowered it without ordering the glass further, and relaxed its atoms and its period at a fixed area. It is one model of many possible local structures.", "method": "Plane-wave PAW DFT in our DFT code, with waves that fade out about a cutoff of 510 eV and end at 561, the one k-point (¼, ¼, ¼) and 0.01 eV of Gaussian smearing. The meta-GGA r²SCAN and the screened hybrid HSE06 each relaxed all the atoms, at a fixed lattice. The learned potential PET-MAD, which knows no charge, relaxed 40 starts of the bare defect and 54 with the passivant, and proposed their forms. Rough neutral single points, and then the relaxed states' orbitals, suggested which charges could be stable with the Fermi level between about -0.3 and 3.6 eV on HSE06's scale below. No charge past ±4 was tried, nor past ±2 in a cell that differs from the clean one only by an O atom or an added H. r²SCAN relaxed the likeliest forms, and any that were built by rule, with the charge +2 or 0 when bare and 0 or −2 with the passivant. In each charge that the bare defect or the passivated one held, it also relaxed any new form among the lowest two that another learned potential found from those forms and 32 or more distortions. For the bare and the passivated defect that search had two rounds, whose starts and forms are counted together, repeats included. The second had more and other distortions, and handed up to twice as many forms to r²SCAN. HSE06 relaxed the lowest of them, and further starts. Each charge's lowest state was then solved again with a free spin and a search for lower electronic states. A charge counts only if it stays at the defect, and its periodic images are removed by this study's own solution of Komsa and Pasquarello's model for layered dielectrics. The single points are only of the charges that HSE06 holds. So small a cell can't show a shallow level. A layer's band edges are calculated apart, in the same functional on a k-mesh, and lined up by the potential at its inner atoms. They are the bulk material's, and lack a thin layer's confinement, though a monolayer's are those of the lone sheet. A crystal's have r²SCAN's shift from spin–orbit coupling, which nothing else has, and a glass's lie in the tails of its bands. No energy has vibrations or temperature.", "known_errors": "Against 10 measured activation energies of H₂'s reaction with dangling bonds and of the H's loss, with zero-point terms, HSE06 was 0.35 eV off on average (16% of their size). That missed our marks, but beat predicting no change between like cases. The others' mean misses were: HISS 0.36 eV (17%), r²SCAN 0.39 eV (18%). At the Si and Ge of a channel, its barriers counted from H₂ in the gas were on average 0.33 eV too low (21%), and its energies to free an H atom 0.48 eV too high (18%). Some of the measured barriers count from H₂ dissolved in the oxide, which could move that first error by 0.1 eV (6%) either way. Those are all in Si, SiGe, SiC or SiO₂, and no other material's, passivant's or step's energy was checked. r²SCAN's anharmonic X–H stretches were on average 2.6% from 12 measured ones, some of them on free surfaces. That failed our check, as it did no better between like cases than predicting no change. Against 10 measured levels of dangling bonds at Si and SiC under SiO₂, HSE06 was 0.58 eV off on average (28% of the gap). That failed our check, as it did no better between like cases than predicting no change. On Si its +1/0 levels were on average 0.31 eV too low (28%), and its 0/−1 levels 0.13 eV too high (12%). On SiC those of a C adatom over a second-layer C, which may not be the measured centre, were 2.01 eV too high (62%). Against 46 measured levels of main-group defects in bulk crystals, placed in the middle of such stacks' channels, HSE06 gave a value for 43, and was 0.13 eV off on average (7% of the gap). That missed our marks, but beat predicting no change between like cases. Against 24 measured levels of transition metals placed likewise, HSE06 was 0.18 eV off on average (13% of the gap). That passed our check. Against 9 measured levels in insulators, which are less surely assigned, HSE06 gave a value for 7, and was 0.54 eV off on average (8% of the insulator's calculated gap), mostly too low. That missed our marks, but beat predicting no change between like cases. Against 36 measured valence offsets at insulators, HSE06 was 0.73 eV off on average (36% of their size), mostly too low. That missed our marks, but beat predicting no change between like cases. HSE06's isotropic hyperfine couplings were a median of 22% from 9 measured ones. That missed our marks, but beat predicting no change between like cases. A 4×4 k-mesh moved r²SCAN's formation energies of seven defects by up to 0.03 eV (about 1%) in a stack on Si that is 12 Å wide, and a Si vacancy's by 0.18 eV (about 5%) in one of 11 Å. The search for forms had one round unless the method says two, and it can miss a lower one, above all in a glass. After one round, a harder search put some charge over 0.1 eV lower in r²SCAN in 18 of 70 random defects, by 0.55 eV on average (19% of those formation energies) and up to 1.3. After two, a third round did so in 8 of 50 others, by 0.47 eV on average (23% of those formation energies) and up to 1.0. A state with fewer than two unpaired electrons had our DFT code's light search for lower electronic states, and its standard one lowered none of 180 such states. In 139 defects, VASP's r²SCAN levels on the same structures differed by 0.02 eV on average (0.8% of the first layer's HSE06 gap). In 73 cases drawn at random, a wider search from another seed found a passivated form over 0.1 eV lower in r²SCAN for 21, by up to 3.44 eV (74% of its binding energy). In 69 cases, VASP's r²SCAN binding energy on the same structures differed by 0.03 eV on average (0.5%).", "notes": ["Bare: No vacancy was annealed. An ionic glass can close up around an ionised one, so charge +2 may reach lower forms, which would raise its levels. In two bulk cells of amorphous IGZO, anneals gained 0.5 to 0.9 eV, though much of that may have been the glass's own ageing.", "Bare: None of the other charges that were tried gave HSE06 a deep level in that range. This cell can't show a shallow level.", "Bare: The defect may have further levels in its own layer's wider gap, since a charge whose orbital lies in the bands of amorphous In₂O₃ can't be kept on it here.", "With the passivant: Other charges were tried only in r²SCAN, which gave none that HSE06 took up. This cell can't show a shallow level.", "With the passivant: The defect may have further levels in its own layer's wider gap, since a charge whose orbital lies in the bands of amorphous In₂O₃ can't be kept on it here."], "conventions": "Edges, levels and orbitals count from each functional's own valence edge of amorphous In₂O₃, where that layer comes nearest to the bare defect. A built-in field makes that edge vary with depth, which moves any energy that changes the charge. A binding energy is what it takes to remove the passivant, and a reaction energy is negative where passivation gives energy off. A solid element has its r²SCAN structure, a dense k-mesh, and no spin unless it's Cr, Mn, Fe, Co or Ni. A hybrid's energy for a metal is a doubtful zero, as the program often warned there of an unstable state, and its search lowered Co and Ni by 0.1 to 0.3 eV an atom. An energy at an edge or at mid-gap has the Fermi level there in amorphous In₂O₃, and each defect in its lowest held charge. Atoms keep their numbers in the clean stack, added ones follow those, and z runs across the layers. Each near atom is at its periodic image nearest the defect, so a bond may cross the cell's edge. An IAO charge is an atom's charge in our DFT code's intrinsic atomic orbitals.", "band_edges_eV": {"HSE06": {"amorphous In₂O₃": {"valence": 0.0, "conduction": 2.04}, "amorphous HfO₂": {"valence": -0.3, "conduction": 5.26}}, "HISS": {"amorphous In₂O₃": {"valence": 0.0, "conduction": 2.96}, "amorphous HfO₂": {"valence": -0.32, "conduction": 6.04}}, "TASK": {"amorphous In₂O₃": {"valence": 0.0, "conduction": 2.02}, "amorphous HfO₂": {"valence": -0.3, "conduction": 5.02}}, "r²SCAN": {"amorphous In₂O₃": {"valence": 0.0, "conduction": 1.12}, "amorphous HfO₂": {"valence": -0.3, "conduction": 4.15}}}, "reaction_energy_at_mid-gap_eV": {"exchanging atoms with hcp Y and hcp Hf": {"HSE06": 3.75, "HISS": 3.77, "r²SCAN": 3.2}}, "effect on the gap of amorphous In₂O₃": {"bare, it has the charge +2 across the gap, as a fixed charge or an ionised donor; with the passivant, it is neutral across the gap": ["HSE06", "HISS", "r²SCAN"]}, "lowest_held_charges_as_the_Fermi_level_rises_through_that_gap": {"bare": {"HSE06": ["+2"], "HISS": ["+2"], "TASK": ["+2"], "r²SCAN": ["+2"]}, "passivated": {"HSE06": ["0"], "HISS": ["0"], "r²SCAN": ["0"]}}, "charge_transition_levels_eV": {"bare": "No deep level was found.", "passivated": "No deep level was found."}, "agreement_of_the_functionals": {"all_give_the_reaction_with_the_elements_one_sign": true, "all_give_one_effect_on_the_gap": true}, "bare_at_mid-gap_in_HSE06": [{"charge": "+2", "net_spin_moment_mu_B": 0, "atoms": [{"atom": "Hf156", "bonds_angstrom": {"O235": 1.922, "O126": 2.054, "O203": 2.06, "O55": 2.062, "O243": 2.064}, "iao_charge": 1.52, "iao_charge_in_the_clean_stack": 1.53}, {"atom": "Hf139", "bonds_angstrom": {"O197": 2.011, "O107": 2.041, "O243": 2.085, "O224": 2.11, "O237": 2.112, "O250": 2.603}, "iao_charge": 1.62, "iao_charge_in_the_clean_stack": 1.65}, {"atom": "In21", "bonds_angstrom": {"O220": 2.068, "O104": 2.074, "O225": 2.087, "O130": 2.14, "O89": 2.177}, "iao_charge": 1.2, "iao_charge_in_the_clean_stack": 1.2}, {"atom": "Hf142", "bonds_angstrom": {"O89": 1.994, "O116": 2.03, "O245": 2.095, "O55": 2.145, "O250": 2.145, "O231": 2.214}, "iao_charge": 1.54, "iao_charge_in_the_clean_stack": 1.6}, {"atom": "In2", "bonds_angstrom": {"O54": 2.101, "O67": 2.116, "O223": 2.131, "O73": 2.256, "O216": 2.326, "O122": 2.351}, "iao_charge": 1.26, "iao_charge_in_the_clean_stack": 1.25}, {"atom": "O79", "bonds_angstrom": {"In8": 2.098, "In48": 2.108, "In4": 2.143}, "bond_angles_degrees": [100.9, 104.1, 128.0], "iao_charge": -0.82, "iao_charge_in_the_clean_stack": -0.79}, {"atom": "In8", "bonds_angstrom": {"O57": 2.088, "O79": 2.098, "O112": 2.227, "O64": 2.355, "O96": 2.373, "O115": 2.393}, "iao_charge": 1.24, "iao_charge_in_the_clean_stack": 1.21}, {"atom": "O239", "bonds_angstrom": {"In11": 2.055, "In44": 2.135, "In5": 2.144}, "bond_angles_degrees": [95.6, 117.2, 122.5], "iao_charge": -0.84, "iao_charge_in_the_clean_stack": -0.82}], "distances_across_the_defect_angstrom": {"Hf156–Hf142": 3.42, "Hf156–Hf139": 3.92, "In21–Hf142": 3.94, "Hf156–In21": 4.05, "Hf139–Hf142": 4.11, "Hf139–In21": 4.28}, "new_bonds_angstrom": {"In2–O216": 2.33, "In8–O64": 2.36, "In13–O174": 2.42, "In17–O57": 2.35, "In38–O126": 2.24, "In38–O225": 2.36, "Hf139–O250": 2.6}, "broken_bonds_angstrom": {"In2–O79": 3.05, "In8–O239": 2.99, "In17–O126": 2.84, "In46–O225": 3.38}, "largest_move_of_a_host_atom_angstrom": {"within 5 Å": 0.64, "beyond": 0.65}, "included_correction_for_periodic_images_eV": 0.14}], "passivated_in_HSE06": [{"charge": "0", "net_spin_moment_mu_B": 0, "atoms": [{"atom": "Y251", "bonds_angstrom": {"O235": 2.089, "O203": 2.176, "O243": 2.18, "O55": 2.213, "O126": 2.266}, "iao_charge": 1.22}, {"atom": "Y252", "bonds_angstrom": {"O107": 2.182, "O197": 2.19, "O237": 2.252, "O243": 2.256, "O224": 2.358, "O250": 2.611}, "iao_charge": 1.32}, {"atom": "In21", "bonds_angstrom": {"O220": 2.073, "O225": 2.08, "O104": 2.094, "O130": 2.142, "O89": 2.181}, "iao_charge": 1.18, "iao_charge_in_the_clean_stack": 1.2}, {"atom": "Hf142", "bonds_angstrom": {"O116": 2.025, "O89": 2.048, "O55": 2.096, "O245": 2.099, "O250": 2.137, "O231": 2.241}, "iao_charge": 1.54, "iao_charge_in_the_clean_stack": 1.6}, {"atom": "In17", "bonds_angstrom": {"O91": 2.06, "O203": 2.072, "O225": 2.175, "O120": 2.196, "O102": 2.213}, "iao_charge": 1.21, "iao_charge_in_the_clean_stack": 1.19}, {"atom": "O126", "bonds_angstrom": {"Hf146": 1.946, "In38": 2.154, "Y251": 2.266}, "bond_angles_degrees": [105.5, 121.6, 123.7], "iao_charge": -0.75, "iao_charge_in_the_clean_stack": -0.77}, {"atom": "In24", "bonds_angstrom": {"O107": 2.043, "O202": 2.098, "O84": 2.16, "O68": 2.171, "O174": 2.284}, "iao_charge": 1.22, "iao_charge_in_the_clean_stack": 1.22}, {"atom": "O61", "bonds_angstrom": {"In5": 2.088, "In7": 2.154, "In12": 2.298}, "bond_angles_degrees": [103.1, 118.6, 138.0], "iao_charge": -0.84, "iao_charge_in_the_clean_stack": -0.83}], "distances_across_the_defect_angstrom": {"In21–Hf142": 4.0}, "new_bonds_angstrom": {"In13–O174": 2.35, "In38–O126": 2.15, "O55–Y251": 2.21, "O107–Y252": 2.18, "O126–Y251": 2.27, "O197–Y252": 2.19, "O203–Y251": 2.18, "O224–Y252": 2.36, "O235–Y251": 2.09, "O237–Y252": 2.25, "O243–Y251": 2.18, "O243–Y252": 2.26, "O250–Y252": 2.61}, "broken_bonds_angstrom": {"In17–O126": 2.85, "In24–O61": 2.84, "O129–Hf131": 3.15, "Hf169–O183": 2.88}, "largest_move_of_a_host_atom_angstrom": {"within 5 Å": 0.55, "beyond": 0.43}, "included_correction_for_periodic_images_eV": 0.0, "near_atoms_angstrom": {"O243": [-0.22, 0.57, 1.32], "Y251": [-1.36, -1.2, 0.75], "Y252": [1.06, 1.67, -0.18], "O250": [2.53, -0.48, -0.26], "O89": [0.56, -2.43, -1.41], "Hf142": [1.78, -2.42, 0.24], "O203": [-3.07, -0.2, -0.16], "O237": [-0.52, 2.76, -1.36], "O55": [0.01, -2.85, 1.28], "O245": [2.16, -1.35, 2.01], "In21": [-0.12, -1.16, -3.04], "O220": [-0.16, 0.9, -3.34], "O224": [0.22, 3.22, 1.39], "O126": [-2.02, -2.91, -0.58], "O197": [2.97, 1.97, 0.84], "O235": [-1.9, -1.62, 2.73], "O107": [2.39, 2.2, -1.82], "O130": [1.94, -0.59, -3.17], "Hf141": [3.47, 0.24, 1.72], "In31": [-1.36, 3.92, 0.05], "O225": [-2.07, -1.87, -3.18], "In17": [-3.67, -1.04, -1.96], "In12": [2.0, 1.53, -3.72], "In38": [-0.64, -4.21, -1.61], "Hf163": [-1.03, -3.51, 2.96], "O116": [3.54, -3.14, -0.44], "O120": [-3.3, 0.59, -3.38], "O231": [2.33, -4.06, 1.66], "O104": [0.36, -2.37, -4.68], "Hf146": [-3.55, -4.02, -0.14], "In24": [3.63, 3.78, -1.45], "O102": [-5.39, 0.25, -1.44], "O91": [-4.47, -2.93, -1.81], "O68": [3.26, 4.76, 0.45], "O174": [5.3, 2.94, -0.14], "O61": [2.99, 3.55, -4.21], "O202": [3.07, -5.36, -2.25], "In5": [1.9, 5.3, -3.87], "O84": [5.35, 3.73, -2.76], "In7": [4.92, 4.28, -4.8]}}], "higher_forms_with_the_passivant": {"charge 0": {"r²SCAN": [{"eV_higher": 0.2, "net_spin_moment_mu_B": 0, "new_bonds_angstrom": {"In13–O174": 2.41, "In38–O126": 2.17, "O55–Y251": 2.22, "O107–Y252": 2.2, "O126–Y251": 2.26, "Hf144–O235": 2.16, "O197–Y252": 2.2, "O203–Y251": 2.15, "O224–Y252": 2.33, "O235–Y251": 2.14, "O237–Y252": 2.29, "O243–Y251": 2.19, "O243–Y252": 2.29, "O250–Y252": 2.52}, "broken_bonds_angstrom": {"In17–O126": 2.92, "Hf163–O235": 3.04}}]}}, "charges_tried_and_not_held_with_the_passivant": {"r²SCAN": {"−2": "an electron lay in the stack's own empty states, wholly or in part"}}, "run_times": ["r²SCAN relaxation in our DFT code, 14 runs (249 to 250 atoms): 114 to 502 s each on 16 vCPUs (AMD EPYC, Intel Xeon).", "search of the defect's forms with the learned potential PET-MAD, 4 runs (249 atoms): 243 to 718 s each on 16 vCPUs (AMD EPYC, Intel Xeon).", "r²SCAN single point with a search for lower states in our DFT code, 2 runs (249 to 250 atoms): 163 to 297 s each on 32 vCPUs (AMD EPYC, Intel Xeon).", "r²SCAN rough single points on the proposed forms in our DFT code, 5 runs (249 atoms): 47 to 279 s each on 16 vCPUs (AMD EPYC, Intel Xeon).", "relaxations with a learned potential, and not DFT, 4 runs (249 atoms): 8 to 15 s each on one shared H100.", "HSE06 relaxation in our DFT code, 3 runs (249 to 250 atoms): 19 to 41 s each on one H200.", "HSE06 single point with a search for lower states in our DFT code, 2 runs (249 to 250 atoms): 55 s each on one H200.", "HISS single point with a search for lower states in our DFT code, 2 runs (249 to 250 atoms): 71 to 83 s each on one H200.", "TASK single point with a search for lower states in our DFT code, 2 runs (249 to 250 atoms): 154 to 264 s each on 32 vCPUs (AMD EPYC, Intel Xeon).", "r²SCAN single point with a search for lower states in our DFT code (249 atoms): 19 s on one H100.", "r²SCAN relaxation in our DFT code, 2 runs (249 to 250 atoms): 18 to 25 s each on one H100.", "HSE06 relaxation in our DFT code (249 atoms): 26 s on one H100.", "HSE06 single point with a search for lower states in our DFT code (249 atoms): 61 s on one H100.", "HISS single point with a search for lower states in our DFT code (249 atoms): 83 s on one H100."]}